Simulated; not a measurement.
{"formula": "ScZr8", "space_group": "P6/mmm", "property": "relaxed structure and formation energy", "method": {"name": "r²SCAN", "program": "dft", "known_error": "On alloys and other crystals with few anions or none in our tests, it missed measured formation enthalpies by 0.05 eV per atom and volumes by 1.5% on average. Its competing phases and elements may have used any of our builds. Put on one zero, their energies agreed within 0.13 meV per atom in nine of ten, but about one magnetic run in fifty ended in another state."}, "notes": ["A learned potential took the relaxation's first steps, and DFT finished it. No distortion of lower symmetry was looked for, except any that an order of spins or orbitals brings, so the crystal may be unstable against one.", "The hull is built from a list of measured and predicted phases of these elements, in the same method. Most of those were relaxed by a learned potential and then loosely by DFT, which in a few left the potential's cell as it was.", "In our tests the cohesive energies of 22 transition metals missed by 0.4 eV per atom on average, and a compound carries its elements' errors in proportion.", "The states at the Fermi level are averaged over about 0.1 eV.", "A label such as Zr1 counts that element's sites, in the structure's order.", "The formation energy is relative to hcp Sc (ferromagnetic in r²SCAN, unlike the real metal; the moments lower that metal by about 40 meV per Sc atom) and ω-Zr (lower in r²SCAN than its usual form)."], "structure": {"cell": {"a": 8.707, "c": 3.165}, "sites": [["Sc", "1a", 0, 0, 0], ["Zr", "2c", "1/3", "2/3", 0], ["Zr", "6k", 0.3357, 0, 0.5]], "relaxed_in": "r²SCAN", "before_relaxation": {"source": "a guess, made by putting other elements into another crystal's structure, and relaxing or resizing it with learned potentials", "space_group": "P6/mmm", "cell": {"a": 8.709, "c": 3.191}, "sites": [["Sc", "1a", 0, 0, 0], ["Zr", "2c", "1/3", "2/3", 0], ["Zr", "6k", 0.336, 0, 0.5]]}}, "values": {"formation_energy_eV_per_atom": -0.02, "energy_above_hull_meV_per_atom": 0, "cohesive_energy_eV_per_atom": 5.53, "band_gap_eV": 0.0, "states_at_fermi_level_per_eV_per_atom": 0.51, "unenhanced_sommerfeld_coefficient_mJ_per_K2_per_mol_of_atoms": 1.21, "density_g_per_cm3": 6.19, "volume_Å3_per_atom": 23.09, "magnetic_order": "none", "dimensions_of_bonding": 3, "is_polar": false, "nearest_neighbours_Å": {"Zr–Zr": 2.86, "Sc–Sc": 3.16}, "neighbours": {"Sc": "2 Sc at 3.16 Å and 12 Zr at 3.32 Å", "Zr1": "14 Zr (2 at 3.16 and 12 at 3.30 Å)", "Zr2": "9 Zr at 2.86 to 3.30 Å and 2 Sc at 3.32 Å"}, "lowest_mixture_of_other_formulas": [{"formula": "Zr", "share_of_atoms": 0.556}, {"formula": "ScZr3", "space_group": "P6_3/mmc", "share_of_atoms": 0.444, "formation_energy_eV_per_atom": -0.01, "structure_is_from": "the Materials Project"}], "energy_above_that_mixture_meV_per_atom": -16}, "notes_on_the_results": {"notes": ["Learned potentials relaxed some other structures of this formula and put them higher, and DFT didn't calculate them. The nearest is in space group I4/mmm, and is estimated to lie about 65 meV per atom higher.", "The relaxed crystal is itself among the listed phases, one built by analogy with a form of ScZr₂Zn₆.", "No lower state came from starting with parallel spins."]}, "run_times": {"relaxation_and_ground_state": ["The learned potential PET-MAD, first guess at the structure, which DFT may not use (9 atoms): 16 s on 4 vCPUs (AMD EPYC).", "r²SCAN single point, 5 runs (9 atoms): from 7 s (176 k-points, light settings) to 16 s (576 k-points) on 4 vCPUs (AMD EPYC), summing to 56 s.", "r²SCAN relaxation (9 atoms, 300 k-points, 5 steps): 10 s on 16 vCPUs (AMD EPYC).", "r²SCAN single point with band energies (9 atoms, 325 k-points, bands at 128 k-points): 7 s on 16 vCPUs (AMD EPYC).", "Together these used 9.3 vCPU-minutes."]}}